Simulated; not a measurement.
{"fragment": "CH3N(CH3)CH2C(CH3)O", "formula": "C5H11NO", "face": "θ-CuAl₂(101)", "about": "Part of a network of reactions for the thermal atomic layer deposition of CuAl2 on itself. The slab was cut from the crystal at rev-vdW-DF2's lattice (a = 6.044, c = 4.870 Å), and is 6.3 Å thick, with its lowest 42% of atoms held and Al and Cu outermost. In rev-vdW-DF2 its surface energy is 20% above that of the lowest face that was tried, (001), at chemical potentials midway between those of the film's equilibria with its two neighbouring solids. In rev-vdW-DF2's tests of this slab with Cl, CO and an adatom, a finer k-mesh than the energies' moved an energy of adsorption by up to 0.03 eV (2.5%), a wider cell (where the site was the same) by 0.01 eV (1.1%), and more held layers by 0.11 eV (10.4%), where the percentages are of those energies' mean size. By rev-vdW-DF2's static energies this ending would take up more Al even at the film's Al-poor limit, so a lone fragment here binds to a face that would probably be partly covered. The film is taken to be this form of the crystal, though it may grow in another, or be amorphous.", "method": "Plane-wave PAW DFT. rev-vdW-DF2 made the structures and vibrations, from starts that learned potentials proposed, and r²SCAN+rVV10, optB88-vdW and RPBE are single points on those structures. optB88-vdW is close kin to rev-vdW-DF2, so their agreement shows little, and RPBE has no dispersion, so it binds large fragments too weakly. A star marks what is adsorbed. Each fragment is alone in its cell on a clean face, where a film that grows is crowded and rough. Energies are electronic, with no zero-point energy unless they say so. The slab is Al48Cu24, with its lowest 30 atoms held, in a cell of 1.41 nm² by 22.5 Å, with a dipole correction. Its k-mesh is 2×2 shifted for structures and 3×3 shifted for energies, which are extrapolated from a Gaussian smearing of 0.2 eV. Each energy had a search for lower electronic states. rev-vdW-DF2's also tested for a magnet, and the other methods have spin only where it found one. Free molecules and solids were relaxed in rev-vdW-DF2 too, in cells and meshes of their own, and each method has one cutoff for them and the slab. Atoms count as bonded within 1.22 times the sum of their covalent radii plus 0.1 Å, and hollows of different stacking aren't told apart. Wavenumbers are with the slab held still, so by the reduced mass the stretch of a bond to one of its atoms is too low, by up to about half where that atom is much the lighter.", "search": "The learned potential PET-MAD relaxed 112 starts, which were made by docking it at random sites. It then tried 96 changes to the lowest. Another learned potential relaxed 144 more starts. DFT relaxed 5 of the proposed structures.", "known_errors": ["Against 9 binding energies of H, O and small molecules on Ru, Rh and Ir, derived from measurements, the mean absolute error was 0.33 eV (29% of the mean size) in rev-vdW-DF2, 0.49 (43%) in r²SCAN+rVV10, 0.33 (29%) in optB88-vdW and 0.29 (25%) in RPBE. In rev-vdW-DF2, all of them were too strong. RPBE's error is mostly that of NH₃ and two alkanes, which it binds too weakly or not at all. In rev-vdW-DF2, 7 differences between them of over 0.2 eV (0.61 on average) were 25% off, and 100% had the right sign. So rev-vdW-DF2 missed our pass mark (0.2 eV and 25%, with differences under 50% off and 85% right in sign). Trends between faces are barely tested. No measured case had a halogen, a precursor or a large ligand, or was on Mo or a compound.", "A random 75 early fragments were searched again, about three times as hard and from another seed. In rev-vdW-DF2 that found a state over 0.1 eV lower (3% of a mean formation energy) in 6 of them, by at most 0.8 eV. The larger ones among them had had about 50 to 65 starts on PET-MAD, where later ones have 112."], "adsorption_energy_eV": {"reaction": "CH3N(CH3)CH2C(CH3)O(g) → CH3N(CH3)CH2C(CH3)O*", "rev-vdW-DF2": -2.09, "r²SCAN+rVV10": -2.41, "optB88-vdW": -2.16, "RPBE": -0.48, "range": "1.93 eV, 108% of their mean size (0.32 eV without RPBE)", "signs": "agree"}, "formation_energy_eV": {"reaction": "5 CH4(g) + H2O(g) + NH3(g) → CH3N(CH3)CH2C(CH3)O* + 7 H2(g)", "rev-vdW-DF2": 3.34, "r²SCAN+rVV10": 3.7, "optB88-vdW": 3.18, "RPBE": 5.89, "range": "2.71 eV, 67% of their mean size (0.52 eV without RPBE)", "signs": "agree"}, "desorption": {"about": "Whole, by detailed balance with an ideal gas, assuming that every collision sticks with no barrier, on 15 sites a nm². It may react sooner. The adsorbate's atoms vibrate harmonically on a rigid slab, with imaginary modes and those under 50 cm⁻¹ raised to that, which understates the entropy of what is loosely bound.", "°C": [200, 300, 400], "rev-vdW-DF2_zero_point_change_on_adsorbing_eV": 0.07, "free_energy_of_adsorption_at_10_Pa_eV": {"rev-vdW-DF2": [-0.46, -0.14, 0.19], "r²SCAN+rVV10": [-0.79, -0.46, -0.14], "optB88-vdW": [-0.54, -0.21, 0.11]}, "log10_rate_constant_per_s": {"rev-vdW-DF2": [-1.0, 2.7, 5.2], "r²SCAN+rVV10": [-4.5, -0.2, 2.8], "optB88-vdW": [-1.8, 2.0, 4.7], "range": [3.5, 2.9, 2.4]}, "unbound_at_this_structure_or_too_weakly_bound_for_a_rate_in": ["RPBE"]}, "in_rev-vdW-DF2": {"bonded": "C to 1 Al and 1 Cu; O to 2 Al; N to 1 Al", "bonds_to_the_slab_Å": {"C5–Cu(s)": [2.01], "C5–Al(s)": [2.51], "O6–Al(s)": [1.87, 1.94], "N10–Al(s)": [2.08]}, "own_bonds_Å": {"C1–C5": 1.51, "C5–O6": 1.5, "C5–C7": 1.52, "C7–N10": 1.5, "N10–C11": 1.49, "N10–C15": 1.48}, "bader_charge_e": -1.38, "bader_charges_e": {"C1": 0.02, "C5": 0.14, "O6": -1.41, "C7": 0.28, "N10": -1.13, "C11": 0.27, "C15": 0.28}, "work_function_eV": {"clean": 4.6, "with_it": 3.67}, "d_band_centre_of_the_bonded_atoms_when_clean_eV": -3.3, "largest_move_of_a_slab_atom_Å": 0.34, "wavenumbers_cm-1": "68 103 119 157 181 202 214 267 269 284 306 350 374 433 461 499 517 575 717 833 903 932 978 992 1018 1067 1079 1126 1145 1174 1218 1267 1314 1345 1385 1406 1409 1419 1423 1430 1438 1443 1454 2881 2888 2915 2929 2959 2990 2997 3000 3003 3019 3040", "poses_and_their_eV_above_it_on_the_structures_mesh": [["C to 1 Al and 1 Cu; O to 2 Al; N to 1 Al", 0.0], ["C to 1 Cu; O to 1 Al; N to 1 Al", 0.17], ["C to 1 Cu; O to 2 Al; N to 1 Al", 0.2], ["C to 1 Al; O to 1 Al and 1 Cu; N to 1 Al", 0.34]], "structure_Å": "C1 0.00 0.00 2.13; H2 -0.82 0.01 1.40; H3 -0.20 -0.81 2.86; H4 -0.03 0.96 2.66; C5 1.36 -0.19 1.49; O6 1.48 -1.57 0.93; C7 2.43 -0.12 2.56; H8 2.11 -0.66 3.47; H9 2.62 0.93 2.84; N10 3.70 -0.75 2.07; C11 3.95 -2.04 2.78; H12 3.09 -2.71 2.63; H13 4.09 -1.85 3.85; H14 4.85 -2.51 2.36; C15 4.86 0.14 2.29; H16 5.77 -0.32 1.88; H17 4.70 1.10 1.77; H18 5.00 0.33 3.37; Cu(s) 1.67 0.90 -0.18; Al(s) 3.19 -1.20 0.10; Al(s) 0.50 -1.96 -0.62"}, "run_times": ["a search for a fragment's poses with the learned potential PET-MAD (90 atoms): 670 s on 16 vCPUs (AMD EPYC).", "relaxations with a learned potential, and not DFT (90 atoms): 36 s on one shared H100.", "rev-vdW-DF2 relaxation of a slab, 6 runs (72 to 90 atoms): 53 to 180 s each on 16 vCPUs (AMD EPYC, Intel Xeon).", "rev-vdW-DF2 single point on a slab, with a search for lower electronic states, 3 runs (72 to 90 atoms): 18 to 416 s each on 16 vCPUs (AMD EPYC, Intel Xeon).", "r²SCAN+rVV10 single point on a slab, with a search for lower electronic states, 2 runs (72 to 90 atoms): 124 to 152 s each on 16 vCPUs (AMD EPYC, Intel Xeon).", "optB88-vdW single point on a slab, with a search for lower electronic states, 2 runs (72 to 90 atoms): 28 to 65 s each on 16 vCPUs (AMD EPYC).", "RPBE single point on a slab, with a search for lower electronic states, 2 runs (72 to 90 atoms): 21 to 49 s each on 16 vCPUs (AMD EPYC).", "rev-vdW-DF2 force constants of an adsorbate by finite differences in the DFT code, 3 runs (90 atoms): 467 to 516 s each on 16 vCPUs (AMD EPYC)."]}